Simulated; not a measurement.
{"step": "RhCl(CO)2* → Rh(CO)2* + Cl*", "covered_by": "O*, 8 in the cell, or 7.5 a nm²", "face": "Rh(211)", "about": "Part of a network of reactions for the thermal atomic layer deposition of Rh on itself. The slab was cut from the crystal at rev-vdW-DF2's lattice (a = 3.811 Å), and is 8.4 Å thick, with its lowest 50% of atoms held. It has (111) terraces three atoms wide, between (100) steps. In rev-vdW-DF2's tests of this slab with Cl, CO and an adatom, a finer k-mesh than the energies' moved an energy of adsorption by up to 0.02 eV (1.3%), a wider cell (where the site was the same) by 0.006 eV (0.4%), and more held layers by 0.03 eV (1.7%), where the percentages are of those energies' mean size. The clean slab has no moment in rev-vdW-DF2, but r²SCAN+rVV10 has a magnetic state that is 2 meV an atom lower, which isn't used.", "method": "Plane-wave PAW DFT in our DFT code. rev-vdW-DF2 made the structures and vibrations, from starts that learned potentials proposed, and r²SCAN+rVV10, optB88-vdW and RPBE are single points on those structures. optB88-vdW is close kin to rev-vdW-DF2, so their agreement shows little. RPBE has no dispersion, so it binds large fragments too weakly, to the slab and to each other. A star marks what is adsorbed. Energies are electronic, with no zero-point energy unless they say so. PET-MAD ran with D3 dispersion. The slab is Rh72, with its lowest 36 atoms held, in a cell of 1.07 nm² by 25 Å, with a dipole correction. Its k-mesh is 2×2 shifted for structures and 3×3 for energies, which are extrapolated from a Gaussian smearing of 0.2 eV. Each energy had a search for lower electronic states. rev-vdW-DF2's also tested for a magnet, and the other methods have spin only where it found one. In a bond or a structure the slab's atoms are marked (s) and the layer's (l), and z is from the slab's highest atom under the layer alone. Atoms count as bonded within 1.22 times the sum of their covalent radii plus 0.1 Å, and hollows of different stacking aren't told apart. Wavenumbers are with the slab held still, so by the reduced mass the stretch of a bond to one of its atoms is too low, by up to about half where that atom is much the lighter. The layer is held still too, so the stretch of a heavy atom's bond to one of its light atoms can be several times too low. The layer's copies are spectators, and whatever the equation names is added to them. Every structure has that same count, which stay whole on the slab but are arranged anew, and its energy is taken against the layer alone, as its own search arranged it, which needn't be the lowest way. What is added can squeeze the spectators into the rest of a small cell, which can cost more than on a wide face at this coverage. Only a metal atom that is added, bare or in a complex, may bond to spectators, and not if one of its ligands is their like. Any other bond to one counts as another species, and so as another step. Whether such a layer would form, or last at a process's temperature, isn't tested here. Each reactant and product is at its lowest found, in a cell of its own with the whole layer. But RhCl(CO)2* was sought by landing the free molecule, so a lower form may lie behind a barrier. A path may pass through such a form, and the values still count from the given one.", "the_layer_alone_in_rev-vdW-DF2": {"copies_by_their_bonds": {"O to 3 Rh": 8}}, "search": "The learned potential PET-MAD began 18 scans and 40 guesses with the bonds half made, tried tops in 64 further arrangements of the spectators, and refined the lowest. DFT tried 3 of its lowest paths, and a lower one may exist. Moves between sites, of the spectators too, are taken to be faster than the step.", "known_errors": ["Against 15 barriers of small molecules on Ru, Rh, Ir and NiAl, derived from measurements (three are those of functionals that match molecular beams, one of them RPBE), the mean absolute error was 0.41 eV (46% of the mean size) in rev-vdW-DF2, 0.50 (55%) in r²SCAN+rVV10, 0.35 (39%) in optB88-vdW and 0.16 (18%) in RPBE. On average rev-vdW-DF2 put the 7 from the gas 0.56 eV (77%) too low, the 5 splittings on the surface 0.29 eV (31%) too low and the 3 recombinations 0.28 eV (22%) too high. In rev-vdW-DF2, 29 differences between them of over 0.2 eV (0.87 on average) were 58% off, and 86% had the right sign. So rev-vdW-DF2 missed our pass mark (0.2 eV and 25%, with differences under 50% off and 85% right in sign). RPBE met it. Trends between faces are barely tested. No measured case had a halogen, a precursor or a large ligand, or was on Mo or a silicide.", "In all 26 whole reactions that were checked against tabulated enthalpies (of metal halides, carbonyls and RuO₄), all four methods put the way from the gaseous precursor to the film too far uphill, by a mean 1.6 to 1.9 eV a molecule (47% to 57% of the mean size). Their spread doesn't show this error, and how it's shared among the steps is unknown.", "That check is of clean faces. Among spectators only two values were checked, water's binding among O on Ru and CO's barrier to burning among O on Rh (with 0.44 of a layer, against the measured 0.5), and the mean absolute error was 0.18 eV (20% of the mean size) in rev-vdW-DF2, 0.33 (37%) in r²SCAN+rVV10, 0.18 (21%) in optB88-vdW and 0.27 (30%) in RPBE. These are too few for a pass.", "A lower arrangement may exist. A fragment that is no step's reactant has seldom had such a start.", "Of 161 random states and tops on covered faces, a search twice as long from another seed found one lower by over 0.1 eV for 29 (18%), by 1.12 eV at most, and only a higher one for 25. It found one for 1 of the 2 that had none.", "In 14 random cases with no spin in the narrower cells, VASP's r²SCAN+rVV10 gave the saddles' heights over their two ends within 0.008 eV of this program's on average (1.0% of their mean size), and 0.04 eV at worst."], "outcome": "The top is a saddle that was converged on DFT's forces, with a negative curvature along its mode. DFT relaxations from its two sides gave the structures before and after it. Those could stop at 0.05 eV/Å, so either may be a shelf and no true minimum.", "top_above_the_reactants_eV": {"covered": {"rev-vdW-DF2": 0.32, "r²SCAN+rVV10": 0.27, "optB88-vdW": 0.32, "RPBE": 0.18, "range": "0.14 eV, 51% of their mean size (0.05 eV without RPBE)"}}, "top_above_the_free_molecule_eV": {"covered": {"rev-vdW-DF2": -2.53, "r²SCAN+rVV10": -3.02, "optB88-vdW": -2.42, "RPBE": -0.8, "range": "2.22 eV, 101% of their mean size (0.60 eV without RPBE)", "signs": "agree"}}, "entrance": "PET-MAD pressed the molecule through the layer onto the slab and lifted it off in several ways, and DFT relaxed only the highest point of the lowest one or two, with the height of its centre held and springs that keep its bonds from stretching far, which can raise it. A point whose layer then moved by over 0.8 Å is passed over, so the easiest way in may be lower. It lay 2.8 Å from the slab, and at -0.40 eV against the free molecule in rev-vdW-DF2. So no clear barrier over the gas was seen, but the potential may hide one further in.", "rates": {"about": "By transition-state theory, at kT/h over the highest in free energy of the top and the two sides, with no tunnelling, diffusion or count of equivalent paths. Where two fragments meet, a constant is per site, and is to be multiplied by both coverages. The adsorbate's atoms vibrate harmonically on a rigid slab, with imaginary modes and those under 50 cm⁻¹ raised to that, which understates the entropy of what is loosely bound. They leave out the layer's own vibrations and the entropy of its arrangements. The products apart have no energy here, so no rise to them is counted.", "°C": [200, 300, 400], "forward": {"rev-vdW-DF2_zero_point_change_to_the_top_eV": -0.02, "rev-vdW-DF2_prefactor_over_the_top_at_300_°C_per_s": "2.6e+13", "log10_rate_constant_per_s": {"rev-vdW-DF2": [10.2, 10.8, 11.2], "r²SCAN+rVV10": [10.6, 11.2, 11.5], "optB88-vdW": [10.2, 10.8, 11.2], "RPBE": [11.7, 12.0, 12.2], "range": [1.5, 1.2, 1.0], "range_without_RPBE": [0.4, 0.4, 0.3]}}, "from_the_gas": {"about": "Of an ideal gas that is trapped at every collision, and then either leaves or takes this step, on 15 sites a nm². It assumes a free way to where the path begins, which may be a ready hole in the layer, so the real chance may be orders of magnitude lower.", "collisions_per_site_and_s_at_10_Pa": [5800.0, 5300.0, 4900.0], "log10_chance_per_collision_if_the_way_in_is_free": {"rev-vdW-DF2": [0.0, 0.0, 0.0], "r²SCAN+rVV10": [0.0, 0.0, 0.0], "optB88-vdW": [0.0, 0.0, 0.0], "RPBE": [0.0, 0.0, -0.2], "range": [0.0, 0.0, 0.2], "range_without_RPBE": [0.0, 0.0, 0.0]}}}, "in_rev-vdW-DF2": {"apart": {"RhCl(CO)2*": "Rh to 4 Rh; C to 1 Rh (×2); Cl to 2 Rh; Rh to a spectator's O", "Cl*": "Cl to 2 Rh"}, "along_the_path": {"before": {"eV_against_the_top_on_the_structures_mesh": -0.01, "parting_Rh1–Cl6_Å": 2.61, "bonded": "Rh to 5 Rh; C to 1 Rh; Cl to 2 Rh"}, "top": {"eV_against_the_top_on_the_structures_mesh": 0.0, "parting_Rh1–Cl6_Å": 3.06, "bonded": "Rh to 5 Rh; C to 1 Rh; Cl to 2 Rh"}, "after": {"eV_against_the_top_on_the_structures_mesh": -0.07, "parting_Rh1–Cl6_Å": 3.54, "bonded": "Rh to 5 Rh; C to 1 Rh; Cl to 2 Rh"}}, "at_the_top": {"bonds_to_the_slab_Å": {"Rh1–Rh(s)": [2.61, 2.71, 2.74, 2.81, 2.92], "C2–Rh(s)": [2.07], "Cl6–Rh(s)": [2.33, 2.43]}, "own_bonds_Å": {"Rh1–C2": 1.95, "C2–O3": 1.17, "Rh1–C4": 1.87, "C4–O5": 1.15}, "bader_charge_e": -0.32, "bader_charges_e": {"Rh1": 0.3, "C2": 0.87, "O3": -1.06, "C4": 0.99, "O5": -1.08, "Cl6": -0.35}, "work_function_eV": {"the_layer_alone": 5.71, "with_it": 6.14}, "wavenumbers_cm-1": "19i 54 63 72 77 120 126 146 216 261 335 345 397 432 462 492 1841 2004", "to_the_nearest_spectators_Å": ["C2–O(l) 2.82", "O3–O(l) 3.13", "C4–O(l) 3.16"], "structure_Å": "Rh1 0.00 0.00 0.76; C2 0.82 -1.64 1.43; O3 1.59 -2.00 2.24; C4 0.75 1.12 2.06; O5 1.22 1.75 2.90; Cl6 -2.89 0.07 1.74; Rh(s) -0.96 0.52 -1.72; Rh(s) 1.11 -1.15 -1.68; Rh(s) 1.44 1.34 -0.96; Rh(s) -0.20 -2.68 -0.03; Rh(s) -2.32 -1.10 -0.19; Rh(s) -4.41 0.54 -0.10; O(l) 0.17 -4.33 0.93; O(l) 3.79 -2.07 0.01; O(l) 0.15 3.95 0.82"}}, "notes": ["On the clean face's lowest proposed path DFT found no saddle, as it only falls towards the products, so there is no top to compare."], "doubts": ["Some of these results are doubtful; see the notes after them."], "notes_on_the_results": {"doubts": ["In rev-vdW-DF2 2 of 5 starts of RhCl(CO)2* on the clean face didn't stay as they were. The lowest of those became Rh(CO)2* + Cl*, 0.30 eV below the given state, which may be short-lived.", "On PET-MAD 28 of 112 starts of RhCl(CO)2* on the clean face broke up, so it may split as it lands. Its state is only the lowest that stayed whole."]}, "run_times": ["a search for a fragment's layers with the learned potential PET-MAD (97 atoms): 5,657 s on 16 vCPUs (AMD EPYC).", "anneals by molecular dynamics, and relaxations with a learned potential, and not DFT (80 atoms): 47 s on one shared H100.", "relaxations with a learned potential, and not DFT (80 atoms): 1 s on one shared H100.", "rev-vdW-DF2 relaxation of a slab in our DFT code, 5 runs (80 atoms): 91 to 134 s each on 16 vCPUs (AMD EPYC).", "rev-vdW-DF2 single point on a slab in our DFT code, with a search for lower electronic states, 3 runs (80 to 86 atoms): 40 to 693 s each on 16 vCPUs (AMD EPYC, Intel Xeon).", "a search for a fragment's poses with the learned potential PET-MAD (78 atoms): 1,270 s on 16 vCPUs (AMD EPYC).", "a search for a step's saddles with the learned potential PET-MAD, 2 runs (78 to 86 atoms): 686 to 1,895 s each on 16 vCPUs (AMD EPYC, Intel Xeon).", "a search for a fragment's poses among spectators with the learned potential PET-MAD (86 atoms): 883 s on 16 vCPUs (Intel Xeon).", "rev-vdW-DF2 search for a saddle and its ends in our DFT code, with the learned potential PET-MAD choosing the steps (86 atoms): 1,555 s on 16 vCPUs (Intel Xeon).", "r²SCAN+rVV10 single point on a slab in our DFT code, with a search for lower electronic states, 2 runs (80 to 86 atoms): 151 to 245 s each on 16 vCPUs (AMD EPYC).", "optB88-vdW single point on a slab in our DFT code, with a search for lower electronic states, 2 runs (80 to 86 atoms): 57 to 72 s each on 16 vCPUs (AMD EPYC).", "RPBE single point on a slab in our DFT code, with a search for lower electronic states, 2 runs (80 to 86 atoms): 46 to 106 s each on 16 vCPUs (AMD EPYC, Intel Xeon).", "rev-vdW-DF2 force constants of an adsorbate by finite differences in our DFT code (86 atoms): 1,593 s on 16 vCPUs (Intel Xeon)."]}